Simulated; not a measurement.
{"formula": "TlAgPu2Cl8", "space_group": "P2/m", "property": "effective masses", "method": {"name": "r²SCAN+rVV10 without spin–orbit coupling or phonons, as the bare bands' conductivity masses, averaged over each edge's carriers at 300 K", "program": "The DFT code and BoltzTraP2 26.3.1"}, "notes": ["A carrier's mass is the harmonic mean over directions.", "The distance to the next band is the least at one k-point, among the states within 0.1 eV of the edge.", "The moments are held in their order, which a real crystal may have lost at 300 K. Another order, even of nearly the same energy, can halve or double a heavy mass.", "Values are capped at 50 mₑ. A heavier mass is only rough, and the interpolation's noise can make it far too light.", "In reality an actinide's 5f bands are much changed by spin–orbit coupling and by correlation, which are left out, so the figures for any edge that is made of them are only a rough guide.", "Coordinates of k are in the reciprocal axes of the conventional cell.", "The remaining notes are on the crystal's structure and ground state.", "A partly filled 5f shell has several states in r²SCAN, and a calculation can end in one that is up to 0.1 eV per atom above the lowest, with another gap and another ranking of the magnetic orders.", "r²SCAN puts the filled 5f levels of plutonium too high and the empty ones too low, so the real gap may be much wider than r²SCAN's, as it was by 1.5 to 2 eV in our tests of three dioxides.", "With spin–orbit coupling a gap in r²SCAN+rVV10 is usually too narrow, so it needn't be nearer the real one than the gap without.", "r²SCAN+rVV10 can choose the wrong magnetic order, or give one to a crystal that really has none."], "caution": "Some of these results are doubtful; see the notes after them.", "structure": {"cell": {"a": 6.625, "b": 8.619, "c": 6.25, "beta": 94.81}, "sites": [["Tl", "1a", 0, 0, 0], ["Ag", "1b", 0, 0.5, 0], ["Pu", "2l", 0.5, 0.2576, 0.5], ["Cl", "2m", 0.2721, 0, 0.6042], ["Cl", "2n", 0.2684, 0.5, 0.6325], ["Cl", "4o", 0.2657, 0.2802, 0.1329]], "relaxed_in": "r²SCAN+rVV10", "starting_structure": "a calculated one from the Alexandria database"}, "values": {"electron_mass_mₑ": "over 50", "electron_masses_by_direction_mₑ": {"along b": 33, "at 9° from a": 42, "at 9° from the normal to the ab plane": "over 50"}, "electron_density_of_states_mass_mₑ": 19, "effective_density_of_conduction_states_at_300_K_per_cm3": 2.1e+21, "conduction_bottom_at": "near k = (0.42, 0, 0.23)", "distance_to_the_next_conduction_band_of_its_spin_eV": 0.16, "hole_mass_mₑ": "over 50", "hole_masses_by_direction_mₑ": {"at 16° from c": "over 50", "at 16° from the normal to the bc plane": "over 50", "along b": "over 50"}, "hole_density_of_states_mass_mₑ": 33, "effective_density_of_valence_states_at_300_K_per_cm3": 4.7e+21, "valence_top_at": "zone-boundary point k = (0.5, 0, 0)", "distance_to_the_next_valence_band_of_its_spin_eV": 0.09}, "ground_state": {"method": "r²SCAN+rVV10", "program": "dft", "energy_above_hull_meV_per_atom": 98, "magnetic_order": "antiferromagnetic"}, "notes_on_the_results": {"notes": ["The conduction band comes within 0.02 eV of its bottom at the zone-boundary point k = (0.5, 0, 0) too.", "Electrons, whose edge lies at a point near k = (0.42, 0, 0.23): 33.0 mₑ along b, 41.9 at 9° from a and 240 at 9° from the normal to the ab plane, with a harmonic mean of 51. Their band comes within 0.02 eV of that edge at the zone-boundary point k = (0.5, 0, 0), where the gap counts as direct. Their density-of-states mass, with all bands and valleys, is 19.1 mₑ. At the edge's own wavevector, the next band of its spin lies 0.20 eV higher. Among the states within 0.1 eV of the edge, that vertical distance falls to about 0.16 eV.", "Holes, whose edge lies at the zone-boundary point k = (0.5, 0, 0): 720 mₑ at 16° from c, 2100 at 16° from the normal to the bc plane and 12000 along b, with a harmonic mean of 1500. Their density-of-states mass, with all bands and valleys, is 32.9 mₑ. At the edge's own wavevector, the next band of its spin lies 0.11 eV lower. Among the states within 0.1 eV of the edge, that vertical distance falls to about 0.09 eV.", "HSE06 puts the conduction bottom at zone-boundary point k = (0.5, 0, 0), so the electrons' masses may differ from these.", "HSE06 puts the valence top near k = (0.16, 0.5, −0.11), so the holes' masses may differ from these.", "The gap of these bands, 1.09 eV, is well under HSE06's, 3.39, so their edges may be other states than the real ones, or have other shapes.", "The remaining notes are on the crystal's structure and ground state.", "The ground state's moments on plutonium are the spins alone, without the orbital moments that spin–orbit coupling brings. The real moments on plutonium, and their order, may be quite different, or they may vanish."], "on_the_method": {"known_error": "We have no test on magnets or on bands as narrow as its electrons' and holes', whose masses depend strongly on the functional, and whose real carriers often hop as small polarons."}}, "run_times": {"this_property": ["r²SCAN+rVV10 single point with band energies, 5 runs (12 atoms, 108 k-points, spin-polarised): from 1.8 min (bands at 1 k-point) to 4.8 min (bands at 320 k-points) on 16 vCPUs (Intel Xeon), summing to 14 min.", "BoltzTraP2, band interpolation and Boltzmann transport (12 atoms, 12 bands, 52 irreducible k-points): 5 s on 4 vCPUs (AMD EPYC).", "Together these used 3.7 vCPU-hours."]}}